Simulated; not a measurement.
{"formula": "NbNiAuAl", "space_group": "P4mm", "property": "relaxed structure and formation energy", "method": {"name": "r²SCAN", "program": "our DFT code", "known_error": "On alloys and other crystals with few anions or none in our tests, it missed measured formation enthalpies by 0.05 eV per atom and volumes by 1.5% on average. Its competing phases and elements may have used any of our builds. Put on one zero, their energies agreed within 0.13 meV per atom in nine of ten, but about one magnetic run in fifty ended in another state."}, "notes": ["A learned potential took the relaxation's first steps, and DFT finished it. No distortion of lower symmetry was looked for, except any that an order of spins or orbitals brings, so the crystal may be unstable against one.", "The values with spin–orbit coupling rest on a further run, with no atom moved. All the others leave it out. In our tests on six compounds, our DFT code and VASP differed by 0.01 eV per atom on average in the coupling's effect on the formation energy.", "The hull is built from a list of measured and predicted phases of these elements, in the same method. Most of those were relaxed by a learned potential and then loosely by DFT, which in a few left the potential's cell as it was.", "In our tests the cohesive energies of 22 transition metals missed by 0.4 eV per atom on average, and a compound carries its elements' errors in proportion.", "The states at the Fermi level are averaged over about 0.1 eV.", "The formation energy is relative to bcc Nb, ferromagnetic fcc Ni, fcc Au and fcc Al.", "Our list of phases has no other structure of this formula, so none was compared."], "values": {"formation_energy_eV_per_atom": -0.35, "energy_above_hull_meV_per_atom": 80, "cohesive_energy_eV_per_atom": 4.87, "band_gap_eV": 0.0, "states_at_fermi_level_per_eV_per_atom": 0.76, "unenhanced_sommerfeld_coefficient_mJ_per_K2_per_mol_of_atoms": 1.79, "density_g_per_cm3": 10.57, "volume_Å3_per_atom": 14.75, "magnetic_order": "none", "formation_energy_with_spin_orbit_eV_per_atom": -0.364, "band_gap_with_spin_orbit_eV": 0.0, "states_at_fermi_level_with_spin_orbit_per_eV_per_atom": 0.77, "dimensions_of_bonding": 3, "is_polar": true, "nearest_neighbours_Å": {"Ni–Al": 2.43, "Nb–Ni": 2.7, "Au–Al": 2.74}, "neighbours": {"Nb": "4 Ni at 2.70 Å, 4 Nb at 2.90 Å, 4 Au at 2.96 Å and 1 Al at 3.07 Å", "Ni": "4 Al at 2.43 Å, 4 Nb at 2.70 Å and 4 Ni at 2.90 Å", "Au": "4 Al at 2.74 Å, 4 Au at 2.90 Å and 4 Nb at 2.96 Å", "Al": "4 Ni at 2.43 Å, 4 Au at 2.74 Å, 4 Al at 2.90 Å and 1 Nb at 3.07 Å"}, "shortest_distances_of_other_pairs_Å": {"Ni–Au": 3.12}, "lowest_mixture_of_other_formulas": [{"formula": "NiAl", "space_group": "Pm-3m", "share_of_atoms": 0.5, "formation_energy_eV_per_atom": -0.676, "structure_is_from": "the Materials Project"}, {"formula": "Nb3Au2", "space_group": "I4/mmm", "share_of_atoms": 0.312, "formation_energy_eV_per_atom": -0.193, "structure_is_from": "the Materials Project"}, {"formula": "NbAu2", "space_group": "P6/mmm", "share_of_atoms": 0.188, "formation_energy_eV_per_atom": -0.168, "structure_is_from": "the Materials Project"}], "energy_above_that_mixture_meV_per_atom": 80}, "structure": {"cell": {"a": 2.897, "c": 7.027}, "sites": [["Nb", "1a", 0, 0, 0], ["Ni", "1b", 0.5, 0.5, 0.2511], ["Au", "1b", 0.5, 0.5, 0.6956], ["Al", "1a", 0, 0, 0.4375]], "relaxed_in": "r²SCAN", "before_relaxation": {"source": "a calculated one from the Alexandria database", "space_group": "P4mm", "cell": {"a": 2.924, "c": 7.09}, "sites": [["Nb", "1a", 0, 0, 0], ["Ni", "1b", 0.5, 0.5, 0.2497], ["Au", "1b", 0.5, 0.5, 0.6961], ["Al", "1a", 0, 0, 0.4357]]}}, "notes_on_the_results": {"notes": ["No lower state came from starting with parallel or opposed spins."]}, "run_times": {"relaxation_and_ground_state": ["The learned potential PET-OMat, first guess at the structure, which DFT may not use (4 atoms): 10 s on 4 vCPUs (AMD EPYC).", "Our DFT code, r²SCAN single point, 9 runs: from 5 s (4 atoms, 576 k-points, spin-polarised, light settings) to 13 s (8 atoms, 288 k-points, spin-polarised, light settings) on 4 vCPUs (AMD EPYC), summing to 80 s.", "Our DFT code, r²SCAN relaxation (4 atoms, 648 k-points, 6 steps): 14 s on 4 vCPUs (AMD EPYC).", "Our DFT code, r²SCAN relaxation (4 atoms, 3,468 k-points, 5 steps): 15 s on 16 vCPUs (AMD EPYC).", "Our DFT code, r²SCAN single point with band energies (4 atoms, 726 k-points, bands at 333 k-points): 11 s on 4 vCPUs (AMD EPYC).", "Our DFT code, r²SCAN single point with density of states (4 atoms, 2,304 k-points): 24 s on 4 vCPUs (AMD EPYC).", "Our DFT code, r²SCAN+SOC single point with density of states (4 atoms, 2,304 k-points): 15 s on 16 vCPUs (AMD EPYC).", "Together these used 17 vCPU-minutes."]}}